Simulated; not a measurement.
{"formula": "TaRhB", "space_group": "Cmcm", "property": "Bader charges", "method": {"name": "r²SCAN, with Bader's analysis of the density", "program": "our DFT code", "known_error": "In our tests on over 100 crystals, our DFT code's and VASP's mean charges of an element differed by 0.01 e in the median, and by about 0.3 e at most, in perchlorates, where our DFT code's match a calculation with all the electrons."}, "notes": ["A Bader charge is not an oxidation state: in a salt it's usually smaller, and in an alloy it also counts how the atoms share the space.", "Our own script averages the atoms' charges, and gives any maximum of the density on a bond between two like atoms of a non-metal or metalloid to those atoms.", "Electrons between the atoms, as in an electride, count as an atom's unless the density has a maximum there.", "The values leave out spin–orbit coupling."], "caution": "The crystal's structure or ground state is in some doubt; see the notes after the results.", "structure": {"cell": {"a": 3.364, "b": 14.196, "c": 3.064}, "sites": [["Ta", "4c", 0, 0.0927, 0.25], ["Rh", "4c", 0, 0.3066, 0.25], ["B", "4c", 0, 0.4675, 0.25]], "relaxed_in": "r²SCAN", "starting_structure": "a calculated one from the Alexandria database"}, "values": {"mean_charges_e": {"Ta": 1.57, "Rh": -0.69, "B": -0.88}, "mean_basin_volumes_Å3": {"Ta": 11.8, "Rh": 16.2, "B": 8.6}}, "ground_state": {"method": "r²SCAN", "program": "our DFT code", "energy_above_hull_meV_per_atom": 67, "magnetic_order": "ferromagnetic", "kind_of_order_is_decided_in_this_method": false}, "notes_on_the_results": {"notes": ["The remaining notes are on the crystal's structure and ground state.", "The magnetic order is undecided, since the lowest states are too close to rank with confidence. DFT often gives a metal weak moments that the real one lacks, so this one's may not be real."]}, "run_times": {"this_property": ["Our DFT code, r²SCAN single point with Bader charges (6 atoms, 1,296 k-points, spin-polarised): 1.9 min on 4 vCPUs (Intel Xeon)."]}}